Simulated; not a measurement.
{"film": "amorphous Ga–Zn oxide (Ga:Zn = 1:1)", "defect": "one added H", "series": "Added H atoms in amorphous Ga–Zn oxide (Ga:Zn = 1:1), from site to site", "method": "Plane-wave PAW DFT in our DFT code, at the one k-point (¼, ¼, ¼) and at the film's own fixed lattice. r²SCAN found the structures, with the middle of a smooth cutoff at 330 eV in the searches and then at 540 eV. HSE06, DD-PBE0 and HISS are single points at those structures, at 510 eV. DD-PBE0 has 1/ε∞ = 0.306 of exact exchange, by the film's calculated ε∞, and HISS is a double range-separated hybrid. An even number of electrons was relaxed without spin, and then tested for a lower magnetic state in r²SCAN, but in the hybrids only at saddles with a narrow gap. \"HSE06, relaxed\" is no single point, but has each structure converged again in HSE06. At each charge DFT relaxed starting structures about the site, and for a full shell that stayed there a learned potential proposed more. The lowest form at the site was taken, which needn't be the lowest in the cell. Where hops were searched, it then settled, step by step, into any lower minimum that it reaches with its electrons kept, either over less than 0.2 eV or, if that minimum is no hop away, by a way no higher than its lowest hop. Values are for the settled form unless they say otherwise. H was searched throughout one sphere, of radius 3.5 Å about an O, so its forms lie at different places. At +1 it's a hydroxyl. At −1 it was searched as H⁻ on metal, and separately as a hydroxyl beside two electrons that metals trap within 4.2 Å of the H, and a level takes the lower of those in each method unless it says otherwise. That second search mostly began by drawing two metals together as the O between them made way. It had no learned potential, hops or settling, so how fast its form arises is unknown, and charge 0 wasn't started from it. A formation energy has the Fermi level at the conduction edge, counts O from ½O₂ and H from ½H₂ at rest, and has Kumagai and Oba's correction for a charge's images. A level (q/q′) is the Fermi level at which those charges tie. Levels are counted from the same method's conduction edge in the perfect cell, with its atoms at rest, so a negative one is in the gap and a positive one in the band. That edge is at Γ, from a 2×2×2 mesh. Electrons that spread over more than a quarter of the atoms are the band's, and give no value. Atoms' shares and charges, lengths and harmonic wavenumbers are r²SCAN's. A free energy adds the ideal gas and three modes for each atom that comes or goes, and no other change in the film's vibrations or edges. To see whether the glass itself had relaxed, each full shell's form was undone, with any missing O put back in the best of up to 25 holes. A form one hop away wasn't, and may include such a gain. It's the end of one of the lowest few hops, and others may end lower. In, Ga and Zn count as bonded to O within 2.65, 2.35 and 2.5 Å, and to H within 2.45, 2.2 and 2.25. A bond to O is broken or made if it passes that by 0.15 Å on both sides. Coordinates are in Å from the O, the vacant site, the H or the middle of two H.", "film's_making": "The film is modelled by 8 cubic, periodic and stoichiometric cells of 162 atoms, with no surface and no hydrogen of their own. A learned potential cooled each from a melt, at 10 K/ps from 1,900 to 700 K, at no pressure. r²SCAN relaxed the cells to zero pressure, though a cube keeps a shear stress of about 1 GPa, and aged them: it put a vacancy (neutral, and +2) or a proton at each O, or a hydride beside each metal atom, relaxed, undid that and relaxed again, and kept any form that was over 0.04 eV lower with no O–O or metal–metal bond. A wider search can still find lower ones. A sputtered or ALD film isn't made so, and its structure may differ.", "known_errors": "At 34 sites r²SCAN's search was repeated with twice the effort and another seed. Of their 60 forms, 49 kept their energy within 0.05 eV. Seven came out lower, by up to 0.4 eV (about 30% of r²SCAN's gap), and four higher, by up to 0.75. Forms in five compositions were relaxed again in cells eight times as large, in r²SCAN at the lower cutoff and with no new search. Some bare vacancies then gave their electrons to the band, and fell by 0.4 to 1.5 eV (30% of r²SCAN's gap or more), so the small cell can hold forms that a film wouldn't. They were all three neutral ones whose filled level lay within 0.3 eV of the conduction edge, three of 13 from there to 0.7, and seven of nine at +1 within 0.6, but none of 13 deeper forms. With electrons kept at the defect, 39 levels moved by 0.05 eV (root mean square; 4% of that gap), and 81 formation energies by 0.06, but 20 others, in which more than five atoms move over 0.5 Å, by 0.18 (15%). At the same structures, 16 r²SCAN levels differed in VASP by 0.04 eV, and 40 formation energies by 0.07 (root mean squares; 3 and 5% of the gap). From each method's conduction edge, 29 levels lay on average 0.57 eV higher in r²SCAN than in the RPA with G₀W₀'s edge, and 0.40 higher in HSE06 (19 and 14% of G₀W₀'s gap). DD-PBE0's and HISS's differed from the RPA's by 2 and 5% of it (root mean squares), though their gaps are 17% wider. Those tests were made before the hydroxyl was searched at −1. With about twice the starts its energy stayed within 0.05 eV at 17 of 24 sites, fell at six, by up to 0.3 eV (about 25% of r²SCAN's gap), and rose at one, by 0.4. A site then also starts from the whole cell's other minima, which lowered about one in eight, by a median of 0.3 eV and up to 1.2. Others may be missed by as much. In cells eight times as large, 20 forms with two electrons trapped beside one H were relaxed again too. Five of the nine whose filled level lay over r²SCAN's conduction edge or within 0.3 eV of it gave them to the band, but none of 11 deeper ones. With their electrons kept, their levels moved by 0.05 eV (root mean square; 3% of r²SCAN's gap). With the hydroxyl, 13 r²SCAN levels differed in VASP by 0.02 eV (2% of the gap), and 11 lay on average 0.57 eV over the RPA's, HSE06's 0.36 over, DD-PBE0's 0.04 under and HISS's 0.06 over (19, 12, 1 and 2% of G₀W₀'s gap). The correction for images puts its whole charge at the H, which by a model of two point charges lowers its level by about 0.02 eV.", "lab_check": "We found no measured thermodynamic level or formation energy of this defect in an amorphous film, so those and their trends with composition are unchecked. r²SCAN and HSE06 make H a shallow donor in crystalline ZnO, In₂O₃ and β-Ga₂O₃, as H or muonium is observed to be, while DD-PBE0 and HISS put its (+1/−1) level 0.3 eV under β-Ga₂O₃'s conduction edge. In dense amorphous InGaZnO₄ each method makes the lowest H⁺ stabler than the lowest H⁻ up to the conduction edge, in all eight cells, and in HSE06 no neutral atom was stable at any of 58 sites, as measured carriers and muons imply. A hydroxyl beside two trapped electrons, which was searched after that check, is stabler than the cell's lowest H⁺ at the edge in one of them in DD-PBE0 and HISS, and in none in r²SCAN or HSE06. With no bar set, H⁻'s filled level there (at the 50 or so sites where it stood out from the valence band) was on average 27% shallower in HSE06 than a measured state that grows with H but may be OH's, and 3 to 6% deeper in HISS and DD-PBE0. Five of hydrogen's harmonic wavenumbers in crystalline ZnO and In₂O₃ were 5.3% from measured ones in r²SCAN (root mean square, with the stretches' anharmonicity taken out), which just misses our bar of 5%. HSE06's gap of amorphous InGaZnO₄ is 21% under measured ones, and DD-PBE0's and HISS's are 8 to 9% over.", "cell": {"atoms": "Ga36 Zn36 O90", "side_Å": 12.66, "film's_density_g/cm³": 5.17}, "site": "cell 6, site 89, an O that was chosen at random, apart from its cell's others", "cell's_gap_eV": {"r²SCAN": 1.76, "HSE06": 2.97, "DD-PBE0": 4.23, "HISS": 3.91, "HSE06, relaxed": 2.98}, "calculated_static_permittivity_in_the_correction": 10.8, "charges": [{"charge": "+1", "starting_structures": "54, of which 12 went to another place or bonding", "hydrogen_is": "a hydroxyl", "hydrogen": [{"nearest_O_Å": 0.982, "next_O_Å": 1.96, "between_those_O_Å": 2.84, "nearest_O's_metals": "Ga at 1.89 Å (4 O), Ga at 1.92 Å (4 O)", "Bader_charge_e": 0.62}], "from_the_chosen_site_Å": 2.82, "film's_change": {"furthest_move": "Zn by 1.29 Å", "move_over_0.5_Å": "1 Zn and 2 Ga", "bonds_broken": "2 Ga–O and 2 Zn–O", "bonds_made": "2 Ga–O and 1 Zn–O"}, "atoms_within_3.5_Å_xyz": "H 0.00 0.00 0.00; O 0.88 -0.26 0.35; O -1.95 0.00 0.23; Ga 1.11 0.70 2.00; Ga 2.21 -0.95 -0.80; Ga -1.83 -1.81 0.27; O -0.18 1.94 1.73; O -1.01 -2.37 -1.31; Zn -1.96 1.23 1.82; Zn -0.02 3.07 0.19; O 2.36 0.30 -2.13; O -0.26 2.73 -1.70; O -1.00 -2.50 1.81; Zn 1.14 1.87 -2.59", "H's_wavenumbers_cm⁻¹": [3415, 1117, 712], "formation_energy_eV": {"r²SCAN": -0.35, "HSE06": -0.07, "DD-PBE0": 0.47, "HISS": 0.35, "HSE06, relaxed": -0.06}, "of_which_the_images'_correction_in_r²SCAN_eV": 0.11, "to_add_for_a_free_energy_eV": {"for its H, against 0.05 bar of H₂": {"100 °C": 0.44}}}, {"charge": "0", "searched_without": "any start from the hydroxyl beside trapped electrons, which with one electron may be a form too, and the lowest", "starting_structures": "2, of which 1 gave electrons to the conduction band", "hydrogen_is": "H on metal", "hydrogen": [{"nearest_O_Å": 2.56, "its_metals": "Zn at 1.73 Å (4 O), Zn at 2.00 Å (4 O)", "Bader_charge_e": -0.18}], "from_the_chosen_site_Å": 2.86, "film's_change": {"furthest_move": "Zn by 0.22 Å"}, "formation_energy_eV": {"r²SCAN": 1.8, "HSE06": 2.23, "DD-PBE0": 2.33, "HISS": 2.43, "HSE06, relaxed": 2.17}}, {"charge": "−1", "searched_as": "H⁻ on metal", "starting_structures": "45, of which 10 went to another place or bonding and 3 gave electrons to the conduction band", "hydrogen_is": "H on metal", "hydrogen": [{"nearest_O_Å": 2.68, "its_metals": "Zn at 1.65 Å (4 O), Zn at 1.82 Å (4 O)", "Bader_charge_e": -0.45}], "from_the_chosen_site_Å": 2.84, "film's_change": {"furthest_move": "Zn by 0.33 Å"}, "atoms_within_3.5_Å_xyz": "H 0.00 0.00 0.00; Zn -0.66 -1.37 -0.65; Zn 1.14 1.40 -0.23; O -0.04 2.59 0.68; O -2.48 -0.44 -1.02; O 2.72 0.03 0.22; O 1.32 -1.93 -1.50; O 1.59 0.91 -2.18; O -0.72 -2.56 1.05; O 1.09 -0.73 2.73; Ga 2.54 -0.58 -1.58; Ga -0.60 -1.56 2.57; Ga 2.46 -1.20 1.54; O -1.14 2.10 -2.06; Ga -2.59 1.39 -1.16; O -1.86 -0.30 2.87; Ga 0.15 1.38 -3.20; O -2.89 1.87 0.60", "H's_wavenumbers_cm⁻¹": [1551, 786, 648], "highest_filled_Kohn–Sham_level_with_over_8%_on_H,_where_near_or_over_the_valence_edge_eV": {"r²SCAN": -1.04, "HSE06": -2.08, "DD-PBE0": -3.29, "HISS": -2.84, "HSE06, relaxed": -2.11}, "formation_energy_eV": {"r²SCAN": 0.65, "HSE06": 0.51, "DD-PBE0": 0.01, "HISS": 0.23, "HSE06, relaxed": 0.49}, "of_which_the_images'_correction_in_r²SCAN_eV": 0.15, "to_add_for_a_free_energy_eV": {"for its H, against 0.05 bar of H₂": {"100 °C": 0.3, "250 °C": 0.42}}}, {"charge": "−1", "searched_as": "a hydroxyl beside two trapped electrons", "starting_structures": "87, of which 19 gave electrons to the conduction band, 13 went to another place or bonding and 2 trapped their charge elsewhere in the film", "hydrogen_is": "a hydroxyl", "hydrogen": [{"nearest_O_Å": 0.974, "next_O_Å": 2.05, "between_those_O_Å": 2.68, "nearest_O's_metals": "Zn at 1.96 Å (4 O), Ga at 2.11 Å (5 O), Zn at 2.27 Å (5 O)", "Bader_charge_e": 0.6}], "trapped_electrons": {"of_the_highest_filled_level": "Ga with 3 O has 19% (and gains 0.59 e), Ga with 3 O has 19% (and gains 0.60 e)", "closest_of_those_metals": "Ga–Ga at 2.46 Å, against 3.04 in the perfect film"}, "from_the_chosen_site_Å": 3.22, "film's_change": {"furthest_move": "O by 2.93 Å", "move_over_0.5_Å": "1 O", "bonds_broken": "2 Ga–O", "bonds_made": "1 Ga–O and 1 Zn–O"}, "atoms_within_3.5_Å_xyz": "H 0.00 0.00 0.00; O 0.57 -0.78 -0.12; O 0.79 1.89 -0.05; Zn 2.08 0.73 -0.88; O -2.09 1.18 -0.15; Zn -0.22 -2.12 -1.32; Ga 0.26 -1.97 1.60; O -1.12 -0.91 2.14; Ga -1.88 0.77 -1.94; O -1.80 -1.08 -1.89; Zn -2.74 -0.27 1.08; Zn 1.03 2.17 1.84; O -0.40 1.47 -2.77; O 1.96 -1.42 2.17; O -0.08 -3.29 0.35", "H's_wavenumbers_cm⁻¹": [3588, 919, 792], "trapped_electrons'_Kohn–Sham_level_eV": {"r²SCAN": -0.95, "HSE06": -1.72, "DD-PBE0": -2.84, "HISS": -2.34, "HSE06, relaxed": -1.72}, "formation_energy_eV": {"r²SCAN": 0.68, "HSE06": 0.5, "DD-PBE0": 0.04, "HISS": 0.36, "HSE06, relaxed": 0.47}, "of_which_the_images'_correction_in_r²SCAN_eV": 0.13, "to_add_for_a_free_energy_eV": {"for its H, against 0.05 bar of H₂": {"100 °C": 0.45}}, "relaxed_at_+1,_in_r²SCAN_at_the_lower_cutoff": {"over_the_form_given_at_+1_eV": 0.39, "film's_furthest_atom_from_its_first_place_Å": 2.98}}], "level_(+1/−1)_from_the_conduction_edge_eV": {"r²SCAN": 0.5, "HSE06": 0.28, "DD-PBE0": -0.23, "HISS": -0.06, "HSE06, relaxed": 0.26}, "that_level_with_each_form_at_−1_eV": {"searched as H⁻ on metal": {"r²SCAN": 0.5, "HSE06": 0.29, "DD-PBE0": -0.23, "HISS": -0.06, "HSE06, relaxed": 0.27}, "searched as a hydroxyl beside two trapped electrons": {"r²SCAN": 0.52, "HSE06": 0.28, "DD-PBE0": -0.21, "HISS": 0.01, "HSE06, relaxed": 0.26}}, "stable_charge_at_the_conduction_edge,_before_any_hop": {"r²SCAN": "+1", "HSE06": "+1", "DD-PBE0": "−1", "HISS": "−1", "HSE06, relaxed": "+1"}, "those_methods_agree_on_it": false, "notes": ["At charge +1, the film doesn't go back once the defect is undone, but in r²SCAN stays 0.27 eV over where it began.", "In the second form at −1, the film doesn't go back once the defect is undone, but in r²SCAN stays 0.30 eV over where it began."], "note_on_the_runs": "A run of rough relaxations has up to four, with the time of all and the steps of the longest.", "run_times": ["rough r²SCAN relaxations of a search, in our DFT code, 55 runs (162 to 163 atoms): 56 to 1,728 s each on 4 vCPUs (AMD EPYC, Intel Xeon).", "relaxations with a learned potential, and not DFT, 2 runs (163 atoms): 4 to 5 s each on one shared H100.", "r²SCAN relaxation and single point, in our DFT code, 7 runs (162 to 163 atoms): 149 to 550 s each on 8 vCPUs (AMD EPYC, Intel Xeon).", "single points in HSE06, DD-PBE0, HISS, with the search for lower states, in our DFT code, 5 runs (162 to 163 atoms): 37 to 107 s each on one H100.", "HSE06 relaxation and single point, in our DFT code, 5 runs (162 to 163 atoms): 20 to 50 s each on one H100.", "r²SCAN force constants by finite differences, in our DFT code, 3 runs (163 atoms): 180 to 700 s each on 8 vCPUs (AMD EPYC, Intel Xeon).", "the molecule H₂ in each method, in our DFT code (2 atoms): 50 s on one H200.", "single points in r²SCAN, HSE06, DD-PBE0, HISS, with the search for lower states, in our DFT code (162 atoms): 131 s on one H100.", "single points in HSE06, with the search for lower states, in our DFT code (162 atoms): 38 s on one H100."]}